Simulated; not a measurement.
{"title": "Diffusion of C through hexagonal VN, as an interstitial", "series": ["C in conducting nitrides, between the sites", "Light impurities in hexagonal VN, between the sites"], "method": "Plane-wave PAW DFT in VASP 6.6.1, in a neutral periodic cell of the ideal crystal, of fixed size, with no spin–orbit coupling. The supercells have no spin, though PBEsol tested the guest's main structures for a moment. The learned potentials PET-OMat-S 1.0 and PET-MAD-S 1.6 proposed structures and shaped the optimiser's steps, and give none of the values. r²SCAN relaxed them with quicker settings: a coarse 2×2×2 k-mesh, a smearing of 0.2 eV, a cutoff of 400 eV, and softer PAW datasets, some with fewer semicore shells. Those also gave the guest's force constants, by central differences with the host held still. Its final energies are single points at 500 eV, with the recommended or harder datasets, on a 6×5×5 mesh in the coarse mesh's density (Harris's energy), extrapolated from a smearing of 0.1 eV to none. For those each structure was given any symmetry that it had within 0.1 Å, and stretched to those datasets' lattice, which was relaxed at 800 eV. r²SCAN+rVV10, PBEsol and RPBE gave single points at those structures on the coarse mesh, stretched to each one's own lattice (for r²SCAN+rVV10 only to first order, by the pressure), and take r²SCAN's correction for the mesh and its force constants. Each relaxed its own gases and elements.", "search": "Between them the potentials found 33 forms and tried 166 paths. r²SCAN's runs on those that could matter numbered 105 for single points, 1 for relaxations and 12 for searches for saddles. Each new saddle that converged was followed down to its ends. Twenty random cases were searched again, harder and from another seed but with the same potentials. They gave no path that was over 0.02 eV (1%) lower. The guest may push out a host atom that stays near, but the crystal has no other defect. In a real film, grain boundaries are often much faster than the lattice.", "definitions": "A migration barrier is the highest saddle of the lowest path found on which the guest can travel without end in those directions, over its lowest form. Directions are on the conventional cell's three axes. The diffusivity is a lone interstitial's, from harmonic transition-state theory for each hop found, summed over the crystal's network of them. It counts only the guest's own vibrations, and leaves out the host's, tunnelling, recrossing, expansion, melting and changes of phase. The theory fails where a barrier is under a few kT, and an error of 0.1 eV is 0.75 decades at 400 °C. The activation energy and D₀ are those of the tangent to ln D against 1/kT. The permeability is the interstitials' steady flux times a film's thickness, with 1 bar of each named gas on one side and no guest on the other. It assumes a dilute solution, surfaces in equilibrium with the gases, and that no compound of the guest forms, so under a reactive gas it's only a coefficient, to be scaled down to the guest's real activity. A relaxation volume is the defect's swelling of the crystal at a fixed shape: the rise in the cell's pressure times its volume, over the bulk modulus for an even scaling of the perfect crystal. A free crystal's can differ much where the crystal is anisotropic or its atoms shift under pressure, and a small one even in sign. The strain energy is roughly what the even swelling would release, and hasn't been taken off.", "known_errors": "The main method was set against measurements of B, C, N or O in compounds: 1 of its activation energies was off by 8% (0.17 eV too high). That had too few cases for a verdict. Any other quantity here is unchecked. In tests, a still finer mesh moved barriers by up to 0.04 eV (3%) in eight cases, harder datasets at 600 eV by up to 0.01 eV (1%) in six, and a self-consistent density by as much in five. The fine mesh's own correction can be 0.2 eV (about 10%), so the path that the coarse one chose may not be quite the lowest. The cell's size wasn't tested. Relaxation volumes come from the coarse mesh, and were up to 12% off for five interstitials, and probably about 20% for copper's vacancy, though one doubtful test gave 50%. A hop that seemed to lie well under the highest had only one single point, which can miss its top.", "host": {"name": "hexagonal VN", "structure": "WC type", "space_group": "P-6m2 (187)", "r²SCAN lattice constants, Å": [2.731, 2.731, 2.638], "r²SCAN bulk modulus, under a uniform stretch with no relaxation, GPa": 360, "supercell": "128 sites, about 11 Å or more from their images", "formation energy, eV per atom": {"r²SCAN": -1.34, "r²SCAN+rVV10": -1.42, "PBEsol": -1.38, "RPBE": -0.97}, "r²SCAN mean Bader charges, e": {"V": 1.47, "N": -1.47}}, "traps": "In r²SCAN, the N vacancy binds this guest by 7.62 eV. In r²SCAN, the V vacancy binds this guest by 2.43 eV. With vacancies in equilibrium, r²SCAN has at most about 10^-28 of the guests as interstitials at 400 °C. So a measured diffusivity would be that much lower, unless the guest moves faster with vacancies, which wasn't calculated. Such traps lower the effective diffusivity, but not the steady permeation by interstitials.", "values": {"migration barrier within the (0 0 1) plane, eV": {"static": {"r²SCAN": 0.98, "r²SCAN+rVV10": 0.94, "PBEsol": 0.71, "RPBE": 0.97}, "with zero-point energies": {"r²SCAN": 0.91, "r²SCAN+rVV10": 0.87, "PBEsol": 0.64, "RPBE": 0.9}}, "agreement": "r²SCAN, r²SCAN+rVV10, PBEsol and RPBE put the lowest static barrier from 0.71 to 0.98 eV, a spread of 28% of r²SCAN's value.", "directions": "No way in all three dimensions was established.", "diffusivity in the fastest direction": {"direction, in r²SCAN at 400 °C": "within the (0 0 1) plane", "log₁₀ D, with D in m²/s": {"100 °C": {"r²SCAN": -19.6, "r²SCAN+rVV10": -19.0, "PBEsol": -16.0, "RPBE": -19.5}, "400 °C": {"r²SCAN": -13.9, "r²SCAN+rVV10": -13.6, "PBEsol": -11.9, "RPBE": -13.9}, "800 °C": {"r²SCAN": -11.3, "r²SCAN+rVV10": -11.1, "PBEsol": -10.0, "RPBE": -11.2}}, "activation energy at 400 °C, eV": {"r²SCAN": 0.95, "r²SCAN+rVV10": 0.91, "PBEsol": 0.68, "RPBE": 0.94}, "log₁₀ D₀ at 400 °C, with D₀ in m²/s": {"r²SCAN": -6.8, "r²SCAN+rVV10": -6.8, "PBEsol": -6.8, "RPBE": -6.8}}, "log₁₀ of the permeability in the fastest direction, in atoms m⁻¹ s⁻¹": {"under CH₄ and H₂": {"100 °C": {"r²SCAN": -78.8, "r²SCAN+rVV10": -77.6, "PBEsol": -73.1, "RPBE": -73.5}, "400 °C": {"r²SCAN": -31.4, "r²SCAN+rVV10": -30.7, "PBEsol": -28.2, "RPBE": -28.5}, "800 °C": {"r²SCAN": -9.1, "r²SCAN+rVV10": -8.7, "PBEsol": -7.2, "RPBE": -7.3}}}}, "the lowest form, in r²SCAN": {"form": "The guest is on a site of N, 0.68 Å from its centre. Site with no atom of its own within 0.7 Å: N (0.7 Å from the guest). An atom of N (1.3 Å from the guest) lies off the sites, or shares one.", "guest's nearest atoms' distances, Å": {"N": [1.26]}, "guest's Bader charge, e": -0.1, "guest's Bader volume, Å³": 6.6, "quanta of the guest's vibrations, meV": [68, 88, 160], "relaxation volume, Å³": 9.7, "strain energy of the fixed cell, eV": 0.1, "atoms around the guest (x y z from it, Å)": "N 1.26 -0.07 0.00; V -0.85 1.02 -1.37; V -0.85 1.02 1.37; V 0.69 -1.48 -1.34; V 0.69 -1.48 1.34; N -2.21 0.19 0.00; N -0.70 -2.27 0.00; N -0.75 2.54 0.00; V 2.13 0.98 -1.36; V 2.13 0.98 1.36; N 0.66 0.17 2.62; N 0.66 0.17 -2.62; V -2.09 -1.43 -1.32; V -2.09 -1.43 1.32; N 2.06 -2.29 0.00; N 2.05 2.51 0.00; N -2.10 0.16 2.65; N -2.10 0.16 -2.65"}, "the highest saddle for travel within the (0 0 1) plane, in r²SCAN": {"on a hop in which": "the guest moves 0.9 Å", "form": "The guest lies 1.26 Å from the nearest site, which is one of N.", "guest's nearest atoms' distances, Å": {"N": [1.39]}, "guest's Bader charge, e": -0.36, "guest's Bader volume, Å³": 6.6, "quanta of the guest's vibrations across the path, meV": [79, 94], "relaxation volume, Å³": 7.0, "strain energy of the fixed cell, eV": 0.05, "atoms around the guest (x y z from it, Å)": "N -1.26 0.59 0.00; N 0.26 -1.82 0.00; N 1.88 0.71 0.00; V 0.34 1.47 -1.34; V 0.34 1.47 1.34; V -1.17 -1.02 -1.37; V -1.17 -1.02 1.37; V 1.67 -0.93 -1.32; V 1.67 -0.93 1.32; N -1.09 0.63 2.64; N -1.09 0.63 -2.64; N 0.30 2.99 0.00; N -2.48 -1.76 0.00; V -2.48 1.43 -1.35; V -2.48 1.43 1.35; N 0.27 -1.74 2.65; N 0.27 -1.74 -2.65; N 1.67 0.65 2.64; N 1.67 0.65 -2.64; N 3.01 -1.73 0.00"}, "path": {"about": "These hops can be repeated without end, with any steps between forms that differ by under 0.35 Å, which are taken to have no barrier and aren't listed. Energies here are r²SCAN's with the quicker settings, which can be 0.1 eV or more off, over form A, which is the lowest. A form with no energy wasn't fully relaxed in DFT, and its shape may be a learned potential's.", "forms": {"A": {"energy, eV": 0.0, "form": "The guest is on a site of N, 0.68 Å from its centre. Site with no atom of its own within 0.7 Å: N (0.7 Å from the guest). An atom of N (1.3 Å from the guest) lies off the sites, or shares one.", "guest's nearest atoms' distances, Å": {"N": [1.26]}}, "B": {"energy, eV": null, "form": "The guest lies 1.49 Å from the nearest site, which is one of N.", "guest's nearest atoms' distances, Å": {"N": [1.48, 1.48]}}}, "hops": [{"from": "A", "to": "B", "in which": "the guest moves 0.9 Å", "top, eV": 0.91}, {"from": "B", "to": "A", "in which": "the guest moves 0.9 Å", "top, eV": 0.91}, {"from": "A", "to": "A", "in which": "the guest moves 0.94 Å", "top, eV": 0.16}]}, "run_times": ["a perfect crystal, relaxed in r²SCAN in VASP, 4 runs (1 to 2 atoms): 64 to 182 s each on 32 vCPUs (AMD EPYC, Intel Xeon).", "a perfect crystal, relaxed in PBEsol in VASP, 3 runs (1 to 2 atoms): 40 to 72 s each on 32 vCPUs (AMD EPYC).", "a perfect crystal, relaxed in RPBE in VASP, 3 runs (1 to 2 atoms): 35 to 84 s each on 32 vCPUs (AMD EPYC, Intel Xeon).", "a perfect crystal, relaxed in r²SCAN+rVV10 in VASP, 3 runs (1 to 2 atoms): 68 to 111 s each on 32 vCPUs (AMD EPYC).", "a reference gas, relaxed in r²SCAN in VASP, with its vibrations, 3 runs (2 to 5 atoms): 197 to 443 s each on 16 vCPUs (AMD EPYC).", "a reference gas, relaxed in PBEsol in VASP, with its vibrations, 3 runs (2 to 5 atoms): 131 to 223 s each on 16 vCPUs (AMD EPYC).", "a reference gas, relaxed in RPBE in VASP, with its vibrations, 3 runs (2 to 5 atoms): 90 to 269 s each on 16 vCPUs (AMD EPYC, Intel Xeon).", "a reference gas, relaxed in r²SCAN+rVV10 in VASP, with its vibrations, 3 runs (2 to 5 atoms): 550 to 2,214 s each on 16 vCPUs (AMD EPYC).", "single points in r²SCAN and r²SCAN+rVV10 in VASP, with Bader charges by critic2, and r²SCAN's levels on the fine mesh, 3 runs (128 to 129 atoms): 1,849 to 4,723 s each on 32 vCPUs (AMD EPYC, Intel Xeon).", "a PBEsol single point in VASP, on the coarse mesh, 3 runs (128 to 129 atoms): 625 to 920 s each on 16 vCPUs (AMD EPYC, Intel Xeon).", "a RPBE single point in VASP, on the coarse mesh, 3 runs (128 to 129 atoms): 799 to 1,273 s each on 16 vCPUs (AMD EPYC).", "a search for forms and paths with the learned potential PET-OMat-S 1.0, which only proposes structures (129 atoms): 4,847 s on 8 vCPUs (AMD EPYC).", "a search for forms and paths with the learned potential PET-MAD-S 1.6, which only proposes structures (129 atoms): 8,879 s on 8 vCPUs (AMD EPYC).", "the choice of the next runs, with any further paths from the learned potential PET-OMat-S 1.0, 13 runs: 2 to 445 s each on 4 vCPUs (AMD EPYC, Intel Xeon).", "a r²SCAN single point in VASP, to screen a proposed structure, 105 runs (129 atoms): 527 to 1,381 s each on 16 vCPUs (AMD EPYC, Intel Xeon).", "a r²SCAN relaxation in VASP, with the guest's force constants (129 atoms): 2,096 s on 32 vCPUs (AMD EPYC).", "a r²SCAN search for a saddle in VASP, with the guest's force constants and a descent to its ends, 9 runs (129 atoms): 2,411 to 15,633 s each on 32 vCPUs (AMD EPYC, Intel Xeon).", "a r²SCAN search for a saddle in VASP, from an elastic band, with the guest's force constants and a descent to its ends, 3 runs (129 atoms): 11,205 to 50,909 s each on 32 vCPUs (AMD EPYC, Intel Xeon).", "the choice of the next runs, with any further paths from the learned potential PET-OMat-S 1.0, 6 runs: 1 to 2 s each on 16 vCPUs (AMD EPYC 9755, Intel Xeon 6975P-C).", "PBEsol single points in VASP, with and without spin, 2 runs (129 atoms): 1,615 to 1,677 s each on 16 vCPUs (Intel Xeon)."]}